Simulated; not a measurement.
{"formula": "Li4CoO4", "space_group": "P-1", "property": "Bader charges", "method": {"name": "r²SCAN+U (U = 2.3 eV on Co), with Bader's analysis of the density", "program": "our DFT code", "known_error": "In our tests on over 100 crystals, our DFT code's and VASP's mean charges of an element differed by 0.01 e in the median, and by about 0.3 e at most, in perchlorates, where our DFT code's match a calculation with all the electrons."}, "notes": ["Sites are numbered by element in the order of the structure's list, and are given only where an element's atoms differ by 0.05 e or more.", "A Bader charge is not an oxidation state: in a salt it's usually smaller, and in an alloy it also counts how the atoms share the space.", "Our own script averages the atoms' charges, and gives any maximum of the density on a bond between two like atoms of a non-metal or metalloid to those atoms.", "The remaining notes are on the crystal's structure and ground state.", "In our tests on oxides, the gap in r²SCAN with a U missed measured ones by 0.5 eV on average, and was about as often too wide as too narrow.", "r²SCAN+U can choose the wrong magnetic order, or give one to a crystal that really has none."], "structure": {"cell": {"a": 5.106, "b": 5.131, "c": 7.628, "alpha": 70.86, "beta": 82.96, "gamma": 68.38}, "sites": [["Li", "2i", 0.2203, 0.1104, 0.2067], ["Li", "2i", 0.2368, 0.9875, 0.5657], ["Li", "2i", 0.2451, 0.5785, 0.4144], ["Li", "2i", 0.2569, 0.7419, 0.9958], ["Co", "2i", 0.2208, 0.3375, 0.7697], ["O", "2i", 0.0033, 0.1178, 0.8064], ["O", "2i", 0.0171, 0.6937, 0.6227], ["O", "2i", 0.3394, 0.3428, 0.9764], ["O", "2i", 0.4926, 0.1991, 0.6129]], "relaxed_in": "r²SCAN+U (U = 2.3 eV on Co)", "starting_structure": "a calculated one from the Open Quantum Materials Database"}, "values": {"mean_charges_e": {"Li": 0.9, "Co": 1.7, "O": -1.32}, "charges_of_unlike_sites_e": {"O1": -1.33, "O2": -1.33, "O3": -1.27, "O4": -1.35}, "mean_basin_volumes_Å3": {"Li": 3.1, "Co": 8.9, "O": 16.6}}, "ground_state": {"method": "r²SCAN+U", "program": "our DFT code", "energy_above_hull_meV_per_atom": 54, "magnetic_order": "antiferromagnetic", "kind_of_order_is_decided_in_this_method": false}, "run_times": {"this_property": ["Our DFT code, r²SCAN+U single point with Bader charges (36 atoms, 128 k-points, spin-polarised): 1.8 min on 16 vCPUs (Intel Xeon)."]}}